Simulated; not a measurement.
{"formula": "Cu2GaBS4", "space_group": "I-4", "property": "Pockels effect", "method": {"name": "r²SCAN perturbation theory for χ⁽²⁾, the Raman tensors, the Born charges and the vibrations at Γ, in a clamped cell at 0 K and at low optical frequency", "program": "The DFT code, with our own scripts for combining those by Veithen, Gonze and Ghosez's formula", "known_error": "In our tests on ten bulk crystals with gaps over 1.5 eV in r²SCAN, a main entry was typically 16% from the measured one and 0.6 to 1.3 times it, but three or four times off against films of AlN and GaN, and other entries were rougher."}, "notes": ["r is in Voigt's notation, with x, y and z along a, b and c. Symmetry gives the entries that aren't listed, and all change sign in the inverted crystal.", "Each largest value is over all polarisations of the light and directions of the field. The field's sense, which isn't given, is the one that makes r positive, and its parts' signs follow that.", "A field E changes the refractive index n by −n³rE/2.", "Copper's filled 3d levels lie too high in r²SCAN, which often makes the gap far too narrow, so the electrons' response may be several times too large.", "The remaining notes are on the crystal's structure and ground state.", "r²SCAN puts Cu's and Ag's filled d levels too high, so such a compound's gap is typically 0.6 to 1.1 eV too narrow, and can close."], "structure": {"cell": {"a": 5.138, "c": 9.851}, "sites": [["Cu", "2a", 0, 0, 0], ["Cu", "2c", 0, 0.5, 0.25], ["Ga", "2b", 0, 0, 0.5], ["B", "2d", 0, 0.5, 0.75], ["S", "8g", 0.2185, 0.2778, 0.8627]], "relaxed_in": "r²SCAN", "starting_structure": "a calculated one from the Open Quantum Materials Database"}, "values": {"largest_r_pm_per_V": 2.15, "largest_n3r_pm_per_V": 44.2, "largest_n3r_over_the_permittivity_along_the_field_pm_per_V": 4.66, "of_the_largest_r": {"light_polarised": "at θ = 50° from z and φ = 11° from x", "field": "at θ = 65° from z and φ = 27° from x", "electrons_part_pm_per_V": 1.85, "ions_part_pm_per_V": 0.3, "clamped_permittivity_along_the_field": 9.48, "vibrations_that_give_most": [{"frequency_cm-1": 221, "part_pm_per_V": 0.4, "kinetic_energy": "56% on S, 22% on Cu and 16% on Ga"}]}, "r_pm_per_V": {"r51": 1.55, "r13": 1.42, "r41": 1.23, "r63": 0.58}, "electrons_parts_pm_per_V": {"r51": 1.66, "r13": 1.65, "r41": 0.48, "r63": 0.48}, "ions_parts_pm_per_V": {"r51": -0.11, "r13": -0.23, "r41": 0.75, "r63": 0.1}, "refractive_indices_for_light_polarised": {"across c": 2.744, "along c": 2.734}}, "ground_state": {"method": "r²SCAN", "program": "dft", "energy_above_hull_meV_per_atom": 9, "magnetic_order": "none"}, "notes_on_the_results": {"notes": ["The electrons' response keeps r²SCAN's own gap, which is about 2.2 eV on its k-mesh, though a mesh can miss the band edges. The cell is clamped, as above its acoustic resonances, so the part that a piezoelectric strain adds is left out.", "The product n³r is largest for about the same light and field as r.", "The ratio of n³r to the clamped permittivity along the field is largest for about the same light and field as r."]}, "run_times": {"this_property": ["r²SCAN DFPT Raman tensors and χ⁽²⁾ with their ground state (8 atoms, 5×5×5 k-mesh, 5×5×5 k-mesh for the density and further k-points of its own for the field's response): 1.9 min on 16 vCPUs (AMD EPYC).", "r²SCAN DFPT Γ-point phonons, permittivity and Born charges with their ground state (8 atoms, 128 k-points, 128-point k-mesh for the density and further k-points of its own for the field's response): 21 s on 16 vCPUs (AMD EPYC).", "Together these used 37 vCPU-minutes."]}}